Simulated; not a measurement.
{"formula": "CaRh2B2", "space_group": "I4/mmm", "property": "plasma frequency and Fermi velocity", "method": {"name": "r²SCAN", "program": "The DFT code and BoltzTraP2 26.3.1", "known_error": "In our tests on 28 metals, its plasma frequencies missed the measured ones by 13% in the median and were mostly too high, most of all in the magnets Fe and FeSn, at 1.7 and 2.6 times the measured."}, "notes": ["BoltzTraP2 interpolated the bands from 625 irreducible k-points. The sums over the Fermi surface are at 300 K, without spin–orbit coupling. The plasma frequency is Drude's, unscreened. All electrons are taken to have one mean free path λ, which isn't calculated. Correlations that make electrons heavier are left out."], "structure": {"cell": {"a": 3.859, "c": 9.822}, "sites": [["Ca", "2a", 0, 0, 0], ["Rh", "4d", 0, 0.5, 0.25], ["B", "4e", 0, 0, 0.3348]], "relaxed_in": "r²SCAN", "starting_structure": "a calculated one from the Alexandria database"}, "values": {"plasma_frequency_eV": 1.94, "rms_fermi_velocity_1e5_m_per_s": 5.28, "resistivity_times_mean_free_path_1e-16_ohm_m2": 72.6, "lowest_plasma_frequency_eV": 1.61, "highest_plasma_frequency_eV": 2.08, "resistivity_times_mean_free_path_along_best_axis_1e-16_ohm_m2": 65.7, "resistivity_times_mean_free_path_along_worst_axis_1e-16_ohm_m2": 91.7}, "ground_state": {"method": "r²SCAN", "program": "dft", "energy_above_hull_meV_per_atom": 65, "magnetic_order": "none"}, "notes_on_the_results": {"notes": ["The plasma frequency is 2.08 eV in the ab plane and 1.61 along c, with a root mean square of 1.94. On their own k-mesh, these sums have 0.076 states per eV and atom at the Fermi level.", "The resistivity times λ is 65.7 × 10⁻¹⁶ Ω m² in the ab plane and 91.7 along c, with a harmonic mean of 72.6.", "The remaining notes are on the crystal's structure and ground state.", "The crystal lies 65 meV per atom above another structure of this formula, a measured one (COD 7209444) in space group Fddd."]}, "run_times": {"this_property": ["r²SCAN single point with band energies, 4 runs (5 atoms, 576 k-points): from 10 s (bands at 320 k-points) to 16 s (bands at 100 k-points) on 4 vCPUs (Intel Xeon), summing to 54 s.", "r²SCAN single point with band energies (5 atoms, 576 k-points, bands at 625 k-points): 8 s on 16 vCPUs (Intel Xeon).", "BoltzTraP2, band interpolation and Boltzmann transport, 3 runs (5 atoms, 4 bands): from 5 s (100 irreducible k-points) to 6 s (625 irreducible k-points) on 4 vCPUs (AMD EPYC), summing to 16 s.", "Together these used 6.8 vCPU-minutes."]}}